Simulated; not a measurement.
{"formula": "RbKHF", "space_group": "R3m", "property": "Bader charges", "method": {"name": "r²SCAN, with Bader's analysis of the density", "program": "our DFT code", "known_error": "In our tests on over 100 crystals, our DFT code's and VASP's mean charges of an element differed by 0.01 e in the median, and by about 0.3 e at most, in perchlorates, where our DFT code's match a calculation with all the electrons."}, "notes": ["A Bader charge is not an oxidation state: in a salt it's usually smaller, and in an alloy it also counts how the atoms share the space.", "Our own script averages the atoms' charges, and gives any maximum of the density on a bond between two like atoms of a non-metal or metalloid to those atoms.", "The remaining notes are on the crystal's structure and ground state.", "The gap in r²SCAN is typically 20 to 30% too narrow, by our tests."], "values": {"mean_charges_e": {"Rb": 0.82, "K": 0.83, "H": -0.77, "F": -0.88}, "mean_basin_volumes_Å3": {"Rb": 28.4, "K": 22.1, "H": 19.8, "F": 18.9}}, "structure": {"cell": {"a": 3.974, "c": 19.558}, "sites": [["Rb", "3a", 0, 0, 0], ["K", "3a", 0, 0, 0.4913], ["H", "3a", 0, 0, 0.2406], ["F", "3a", 0, 0, 0.7498]], "relaxed_in": "r²SCAN", "starting_structure": "a calculated one from the Alexandria database"}, "ground_state": {"method": "r²SCAN", "program": "our DFT code", "energy_above_hull_meV_per_atom": 15, "magnetic_order": "none"}, "run_times": {"this_property": ["Our DFT code, r²SCAN single point with Bader charges (4 atoms, 500 k-points): 9 s on 4 vCPUs (Intel Xeon)."]}}